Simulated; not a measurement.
{"material": "amorphous Sb₂₂S₇₈", "nominal_atomic_percent": {"S": 78.0, "Sb": 22.0}, "how_its_cells_were_made": "A learned potential (a NEP) cooled 6 melts of about 100 atoms (starting temperature 1200 K) at 0.7 K/ps, under 0.3 GPa, and another, PET-MAD, annealed them. VASP, in r²SCAN+rVV10 without spin, then relaxed each glass's atoms and volume at 0 K. The melts were cooled under a load, which was chosen to bring six trial glasses near their measured densities. So fast a quench leaves more disorder than a real glass has, and the composition may really crystallise or unmix.", "cell": "Number 2 of 6. One cell's values scatter about the glass's.", "atoms_in_the_cell": {"S": 78, "Sb": 22}, "structure": {"method": "A learned potential's quench, last relaxed in r²SCAN+rVV10 by our DFT code.", "cubic_cell_side_angstrom": 13.991, "positions_angstrom": {"S": [[6.0, 11.55, 6.53], [7.07, 3.8, 7.35], [3.75, 9.64, 11.2], [10.49, 3.39, 8.33], [10.74, 3.76, 3.86], [12.48, 12.78, 2.69], [5.51, 7.63, 0.33], [2.48, 4.33, 12.84], [0.21, 4.36, 10.39], [9.25, 12.04, 8.12], [10.45, 12.25, 13.0], [8.49, 11.75, 13.32], [13.24, 12.39, 11.2], [11.6, 6.86, 9.49], [3.15, 0.05, 7.42], [8.21, 13.51, 4.62], [13.35, 1.78, 5.06], [2.1, 4.12, 10.94], [5.27, 6.42, 6.19], [5.46, 8.51, 10.87], [12.78, 10.96, 7.66], [5.71, 11.71, 8.53], [10.33, 5.59, 1.15], [9.76, 0.76, 10.56], [3.5, 10.14, 13.16], [4.08, 10.11, 2.72], [0.09, 0.32, 8.34], [1.6, 5.47, 6.02], [10.63, 4.03, 11.89], [9.36, 9.0, 0.8], [4.06, 9.66, 4.73], [1.01, 8.38, 8.36], [10.6, 10.05, 10.53], [7.45, 13.3, 12.42], [5.91, 13.9, 2.27], [10.57, 0.04, 0.04], [4.27, 7.66, 7.48], [13.75, 7.92, 6.77], [12.07, 0.33, 8.16], [0.53, 1.9, 3.38], [6.73, 6.51, 1.57], [7.04, 3.61, 10.85], [7.11, 5.8, 6.88], [2.1, 10.19, 2.21], [9.44, 5.07, 2.91], [8.21, 6.62, 12.31], [7.85, 8.39, 4.14], [3.64, 6.81, 0.75], [10.36, 6.39, 6.31], [5.53, 2.08, 1.66], [2.68, 13.75, 1.53], [7.4, 10.33, 3.58], [3.75, 3.01, 2.47], [13.83, 10.05, 13.86], [0.81, 11.23, 10.66], [2.09, 6.87, 4.69], [8.1, 8.42, 8.56], [9.04, 1.17, 5.47], [13.97, 2.15, 13.79], [7.9, 13.88, 2.57], [1.26, 7.45, 11.95], [4.11, 11.53, 5.62], [0.54, 6.67, 1.33], [11.72, 7.3, 12.94], [10.96, 10.13, 4.09], [10.93, 2.17, 2.54], [5.56, 1.09, 5.52], [3.77, 3.42, 7.86], [4.96, 6.54, 10.64], [4.32, 4.15, 4.01], [6.36, 7.16, 3.48], [12.65, 10.75, 3.07], [5.11, 1.91, 13.69], [2.19, 0.07, 12.13], [6.33, 13.71, 8.99], [0.9, 12.49, 5.16], [5.07, 0.48, 10.38], [0.58, 8.49, 5.06]], "Sb": [[12.62, 13.37, 5.12], [11.6, 2.39, 10.3], [10.48, 8.38, 7.85], [7.17, 2.86, 5.08], [4.08, 13.46, 13.54], [3.38, 2.19, 5.72], [1.83, 8.58, 0.31], [13.08, 3.21, 1.82], [11.42, 12.06, 9.29], [6.2, 5.28, 12.49], [13.71, 5.78, 13.17], [3.03, 1.54, 9.28], [0.67, 13.77, 0.07], [9.43, 10.94, 2.28], [8.89, 1.4, 12.75], [2.43, 6.26, 8.3], [12.02, 5.23, 7.65], [1.06, 12.08, 7.58], [8.23, 10.52, 9.81], [11.44, 7.84, 1.36], [8.94, 5.18, 10.41], [13.43, 9.22, 11.59]]}}, "density": {"method": "The volume that VASP's r²SCAN+rVV10 gave after the learned potential's quench.", "known_error": "It was about 4% under the measured density in 32 chalcogenide glasses and films.", "g_per_cm3": 3.14}, "thermal_conductivity": {"method": "Calculated by the harmonic theory of Allen and Feldman, in r²SCAN+rVV10 without spin, by our plane-wave PAW DFT code. That relaxed the cell's atoms again at its volume, to 0.003 eV/Å, and found its force constants by perturbation theory, at 300 eV and Γ. They were interpolated to 4×4×4 wavevectors. The long-ranged forces of the Born charges are left out in this cell, where the filled and empty levels at that k-point, which may be a defect's, lie within 0.5 eV, and the levels there are smeared by 0.05 eV. A mode's diffusivity sums its couplings to the others by the heat flux, and we gave that sum's delta function a Gaussian's standard deviation of 0.52 meV, which is four spacings of the lower half of the modes. The modes have Bose–Einstein statistics, and the structure is frozen at every temperature. Anharmonicity, the long free paths of sound waves, any electrons' heat and a film's interfaces are left out.", "known_error": "It usually reads low, and it failed its check on changes. For about 35 chalcogenide glasses and films at room temperature, it gave a median of about 0.75 of the measured value, and 0.6 to 1.15 for eight in ten. Most bulk selenides read about 0.7, as did Ge₂Sb₂Te₅, the best-measured film, while one laboratory's films and two Te-rich glasses mostly read high. It followed the changes among bulk Ge–Ga–Se glasses, but among like tellurides it did worse than assuming none. Other temperatures are unchecked, and many such glasses soften or crystallise below 600 K.", "cautions": ["Some of these results are doubtful; see the notes after them."], "at_300_k_w_per_m_k": 0.152, "along_x_y_and_z_at_300_k_w_per_m_k": [0.156, 0.157, 0.143], "by_temperature_w_per_m_k": {"100 K": 0.134, "150 K": 0.144, "200 K": 0.148, "250 K": 0.151, "300 K": 0.152, "400 K": 0.153, "500 K": 0.154, "600 K": 0.154}, "notes_on_the_results": {"cautions": ["In this cell, some interpolated modes away from Γ are imaginary, and are left out."]}}, "run_times": ["r²SCAN+rVV10 relaxation, perturbation theory and Allen–Feldman sums in our DFT code (100 atoms): 563 s on 16 vCPUs (AMD EPYC)."]}